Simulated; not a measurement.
{"formula": "Cu2Al3", "space_group": "P-3m1", "property": "lattice thermal conductivity", "of": {"temperature_K": 600}, "method": {"name": "the phonons' Boltzmann equation with three-phonon, four-phonon and isotope scattering but none by electrons, and wave-like tunnelling between branches, on forces from r²SCAN", "program": "The DFT code, phono3py 4.13 and FourPhonon 1.3, with our own scripts for the force constants", "known_error": "In our test on six metals, against the lattice's part in published calculations that have the electrons' scattering, three came within 15% and three were about 2 to 4 times too high, and four carbides and nitrides that we checked for their high values were 4 to 9 times too high."}, "notes": ["The conductivity is a mean over directions, for the perfect lattice as it is at 0 K, whether or not that survives to this temperature.", "The force constants were fitted to the forces in 114 randomly displaced supercells, without the long-range forces of Born charges, which need a gap.", "In r²SCAN the crystal has no gap, or one of under 0.1 eV. Heat that electrons carry, which is most of a good metal's, is left out, and so is their scattering of phonons. In our test, InAs, InSb and black phosphorus, whose calculated gaps are under 0.1 eV, came within 13% of their measured conductivities. Cu, TiC and θ-TaN came within 15% of the lattice's part in published calculations that have that scattering, but W was 4 times as high. Al was about 2 to 3.5 times as high as published even without it. TiN, HfN, TaC and NbC, which were checked for their high values, were 4 to 9 times as high as published lattice parts.", "The strongest bonds set the cubic forces' share, which says little of a loosely held atom.", "The carriers' medians are weighted by the heat that each mode carries, and that of the free path needn't be the product of the other two. These medians follow whichever modes still carry the heat, so more scattering can raise them.", "Branches are counted from the lowest at each wavevector.", "The phonons' mesh has 2,475 wavevectors, and a listed mode's share of the heat is that of all its equivalent wavevectors together. The modes nearest Γ also stand for the longer waves that the mesh misses, so their shares, and those of the lowest frequencies, depend on the mesh.", "Tunnelling between branches is in the conductivity, and is left out of the shares of the heat and of the medians. Tunnelling isn't calculated again for any figure in grains, with one isotope or without four-phonon scattering.", "The grains' walls are taken to scatter every phonon.", "The heat capacity and the diffusivity too are the vibrations' alone.", "The supercells' electrons are smeared by 0.2 eV, which weakens any anomaly that comes from the Fermi surface.", "Wavevectors q are in the reciprocal axes of the conventional cell."], "caution": "Some of these results are doubtful; see the notes after them.", "structure": {"cell": {"a": 4.1, "c": 4.995}, "sites": [["Cu", "2d", "1/3", "2/3", 0.1602], ["Al", "1a", 0, 0, 0], ["Al", "2d", "1/3", "2/3", 0.6501]], "relaxed_in": "r²SCAN", "starting_structure": "a calculated one from the Materials Project"}, "values": {"conductivity_W_per_m_K": 3.4, "conductivity_by_axis_W_per_m_K": {"a": 3.3, "b": 3.3, "c": 3.6}, "isotopically_pure_conductivity_W_per_m_K": 3.4, "conductivity_in_100_nm_grains_W_per_m_K": 2.8, "lattice_thermal_diffusivity_mm2_per_s": 1.2, "isochoric_heat_capacity_MJ_per_m3_K": 2.77, "heat_carriers": {"median_free_path_nm": 11, "median_speed_km_per_s": 3.5, "median_lifetime_ps": 3.0, "percent_of_heat_capacity_that_carries_half_the_heat": 1.1}, "frequency_below_which_heat_is_carried_cm-1": {"50%": 81, "90%": 150}, "percent_of_heat_by_frequency_cm-1": {"0 to 20": 1, "20 to 40": 11, "40 to 60": 23, "60 to 80": 14, "80 to 100": 15, "100 to 120": 15, "120 to 140": 8, "140 to 160": 5, "160 to 180": 3, "over 180": 4}, "percent_of_heat_by_branch": {"1": 26, "2": 28, "3": 31, "4": 4, "5": 4, "6": 2, "7 to 15": 4}, "modes_that_carry_the_most_heat": [{"branch": 3, "at": "q = (1/15, 0, 0)", "equivalent_wavevectors": 6, "frequency_cm-1": 42, "speed_km_per_s": 6.8, "lifetime_ps": 19, "percent_of_heat": 7.0}, {"branch": 3, "at": "q = (0, 1/15, 1/11)", "equivalent_wavevectors": 6, "frequency_cm-1": 60, "speed_km_per_s": 6.5, "lifetime_ps": 9.5, "percent_of_heat": 2.8}, {"branch": 3, "at": "q = (1/15, 0, 1/11)", "equivalent_wavevectors": 6, "frequency_cm-1": 52, "speed_km_per_s": 6.2, "lifetime_ps": 10, "percent_of_heat": 2.7}, {"branch": 2, "at": "q = (1/15, 0, 0)", "equivalent_wavevectors": 6, "frequency_cm-1": 22, "speed_km_per_s": 3.7, "lifetime_ps": 25, "percent_of_heat": 2.6}, {"branch": 3, "at": "q = (0, 0, 1/11)", "equivalent_wavevectors": 2, "frequency_cm-1": 44, "speed_km_per_s": 7.1, "lifetime_ps": 14, "percent_of_heat": 2.1}, {"branch": 3, "at": "q = (1/15, 1/15, 1/11)", "equivalent_wavevectors": 12, "frequency_cm-1": 79, "speed_km_per_s": 6.0, "lifetime_ps": 4.7, "percent_of_heat": 1.9}, {"branch": 1, "at": "q = (1/15, 0, 1/11)", "equivalent_wavevectors": 6, "frequency_cm-1": 36, "speed_km_per_s": 4.0, "lifetime_ps": 16, "percent_of_heat": 1.7}, {"branch": 1, "at": "q = (1/15, 0, 0)", "equivalent_wavevectors": 6, "frequency_cm-1": 20, "speed_km_per_s": 3.5, "lifetime_ps": 16, "percent_of_heat": 1.5}], "heat_capacity_weighted_anharmonic_linewidth_percent_of_frequency": 4.9, "cubic_forces_at_classical_thermal_displacements_percent_of_harmonic": 27, "four_phonon_percent_of_heat_carrying_phonons_scattering": 14, "tunnelling_percent_of_conductivity": 7}, "ground_state": {"method": "r²SCAN", "program": "dft", "energy_above_hull_meV_per_atom": 29, "magnetic_order": "none"}, "notes_on_the_results": {"notes": ["The conductivity would be 16% higher without four-phonon scattering, and unchanged in the relaxation-time approximation.", "Our own correction for the longest sound waves, which phono3py's mesh samples poorly, gives 10% of the conductivity.", "At 600 K its phonons are strongly damped. Heat then also shifts their frequencies, which is left out, and can change the value by a third or more.", "A separate calculation of its harmonic spectrum, by frozen waves, found no imaginary mode at its own wavevectors."]}, "run_times": {"this_property": ["Drawing of randomly displaced supercells: 1 s on 4 vCPUs (AMD EPYC).", "r²SCAN single point, 100 runs: from 7 s (20 atoms, 4×4×4 k-mesh) to 34 s (30 atoms, 120 k-points) on 16 vCPUs (AMD EPYC), summing to 20 min.", "r²SCAN single point, 18 runs (20 atoms, 48 k-points): 16 to 21 s each on 4 vCPUs (AMD EPYC), summing to 5.6 min.", "phono3py and FourPhonon, phonon Boltzmann transport with three-phonon scattering and randomly sampled four-phonon processes, after a fit of force constants to given forces (5 atoms, 2,475 three-phonon q-points): 3.3 min on 16 vCPUs (AMD EPYC).", "Together these used 6.5 vCPU-hours."]}}